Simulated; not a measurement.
{"series": "Knocking atoms off bare Cu(111), then modified (added F: 1 in the cell, or 1.5 per nm²), along the normal", "what_changes": "the kicked atoms", "about": "These values are gathered from the members' own records, and the series may have further members that aren't given here. A pair of members is compared in the methods that have both. The methods disagree on it if two put it in opposite orders, each by more than any stated margin, and it's otherwise too close to tell if one is within that margin. Signs are counted likewise. A percentage is null where the mean size is within the margin. Agreement between methods doesn't show that they're right.", "quantities": [{"quantity": "the least kick that takes it off, in eV", "methods_and_checks": ["Molecular dynamics in r²SCAN in VASP, on few k-points, with each threshold found to within 3%. Where surfaces are compared, each has one site, chosen for its few bonds to the host, and beside a foreign atom if any is. It needn't be the easiest site. A group's atoms all get the same velocity, and the threshold for a recoil of just one of them could be quite different. A sample was searched again in other functionals. Three thresholds in r²SCAN were checked against electron-beam damage. A threshold's largest part is the energy to free an atom, which was checked by 24 elements' cohesive energies, without zero-point or spin–orbit terms. In r²SCAN those are a mean of 0.36 eV (6%) off, and the differences between elements 0.51 eV (25%), of which 94% have the right sign. The three thresholds meet the marks that were set beforehand, but those differences miss theirs, of 20%, so a comparison between elemental solids is rough."], "members": [{"member": "Cu from atom 48, with 10 bonds to Cu and F", "note": "It probably has to squeeze past another atom. Its own record lists doubts.", "r²SCAN": 5.69}, {"member": "CuF from atom 48, with 11 bonds to Cu", "note": "Its own record lists doubts.", "r²SCAN": 5.16}, {"member": "F from atom 60, with 3 bonds to Cu", "note": "Its own record lists doubts.", "r²SCAN": 4.25}]}, {"quantity": "the frozen removal energy, in eV", "methods_and_checks": ["In VASP, on few k-points. The energy to take the kicked atoms far away with every atom frozen, theirs and the slab's, as single points on the r²SCAN structure. The slab and the free atoms are each neutral, and each the lowest that a few starting spins led to. The other methods start from r²SCAN's electronic states, and only rVV10 has long-range dispersion. Nothing relaxes, so it's more than a desorption energy. It can't be measured."], "members": [{"member": "Cu from atom 48, with 10 bonds to Cu and F", "note": "Its own record lists doubts.", "r²SCAN": 4.58, "r²SCAN+rVV10": 4.86, "PBEsol": 4.81, "RPBE": 3.31}, {"member": "CuF from atom 48, with 11 bonds to Cu", "note": "Its own record lists doubts.", "r²SCAN": 5.22, "r²SCAN+rVV10": 5.56, "PBEsol": 5.3, "RPBE": 3.59}, {"member": "F from atom 60, with 3 bonds to Cu", "note": "Its own record lists doubts.", "r²SCAN": 4.15, "r²SCAN+rVV10": 4.24, "PBEsol": 4.41, "RPBE": 3.68}], "agreement": {"margin": 0.1, "all methods": {"on_each_member's_sign": {"agree": 3, "disagree": 0}, "on_each_pair's_order": {"agree": 1, "disagree": 1, "too_close_to_tell": 1}}, "r²SCAN+rVV10 against r²SCAN": {"on_each_member's_sign": {"agree": 3, "disagree": 0}, "on_each_pair's_order": {"agree": 3, "disagree": 0}, "mean_difference": 0.237, "mean_absolute_difference_as_percent_of_the_mean_size": 5.1, "mean_absolute_difference_in_changes_between_members_as_percent_of_their_mean_size": 23.4}, "PBEsol against r²SCAN": {"on_each_member's_sign": {"agree": 3, "disagree": 0}, "on_each_pair's_order": {"agree": 3, "disagree": 0}, "mean_difference": 0.19, "mean_absolute_difference_as_percent_of_the_mean_size": 4.1, "mean_absolute_difference_in_changes_between_members_as_percent_of_their_mean_size": 16.8}, "RPBE against r²SCAN": {"on_each_member's_sign": {"agree": 3, "disagree": 0}, "on_each_pair's_order": {"agree": 1, "disagree": 1, "too_close_to_tell": 1}, "mean_difference": -1.12, "mean_absolute_difference_as_percent_of_the_mean_size": 24.2, "mean_absolute_difference_in_changes_between_members_as_percent_of_their_mean_size": 108.4}}}]}